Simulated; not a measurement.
{"material": "amorphous La₀.₉Si₀.₁O₁.₅₅ on GaAs", "family": "amorphous insulators on silicon, germanium and other cubic channels", "design": {"channel": "GaAs", "host": "La", "guest": "Si", "share": 0.1, "nitrogen": 0}, "what": "one periodic stack of amorphous La₀.₉Si₀.₁O₁.₅₅ and GaAs(001), with two interfaces", "formula": "Ga48La42As40O85Si5", "method": "A stack is periodic, with two abrupt interfaces on GaAs(001), and has no native oxide, interlayer, hydrogen or fixed charge. Both of the channel's faces end in Ga. The insulator has just enough extra anions to take the electrons of the faces' cut bonds. The insulator was melted and quenched between the faces by the learned potential PET-MAD, with every mass set to 25 u, under restraints that keep the channel whole, its back bonds free of anions, the anions apart and the film unpolarised. Then r²SCAN relaxed it for up to about eight steps at one k-point, with the channel's inner planes held, and lined up the two sides by the potentials at their atoms. The insulator's edges are medians over 6 cells of the glass alone, which PET-MAD quenched and r²SCAN relaxed. They are from PBE0 with 1/ε∞ of exact exchange, in one snapshot of PET-MAD's zero-point and 300 K vibrations. The channel's edges are HSE06's at r²SCAN's lattice, with the valence edge raised as spin–orbit coupling raises r²SCAN's. The code is our DFT code, but for the channel's lattice and spin–orbit shift and the glass's ε∞, which are VASP's.", "check_against_measurements": {"summary": "This method failed its check, against internal photoemission from one group on 12 channels and photoemission from seven groups on silicon. Between channels, a change in the insulator's conduction edge over the channel's valence edge was 0.68 eV off (root mean square), where 0.5 was allowed and predicting no change gives 0.70. A change of insulator was 0.69 eV off for electrons, against 0.64, and 0.87 for holes, against 0.92. Without silica, both were about twice as far off as predicting no change. Against internal photoemission, the conduction edges of insulators other than silica lay 0.5 eV too low on silicon, on average, and 0.5 eV too high on germanium. Barriers for holes were 0.7 eV too high on average, and Al₂O₃'s and HfO₂'s on silicon 0.9 to 2.3 eV too high. Nine of the alloy channels weren't compared, SiGe among them. The channel's gap, which the barrier for electrons subtracts, is unchecked, as are the density, the permittivity and the bonds.", "properties": {}}, "caveats": ["The potential feels no long-range field, and it sets where the ions near the interface end up, and so the interface's dipole. Melting eight pairs again in r²SCAN moved their mean barriers by up to 0.7 eV, and the standard errors leave that out.", "A stack has a gap if r²SCAN gives it over 0.3 eV at its one k-point. The others are averaged in, and the mean is unsound if they are the majority.", "By our own rule, a cell is partly crystallised if its cations' strongest Bragg peak is over half a perfect crystal's. Glassy ones have 0.15 to 0.4 of it, and some lie between.", "The hybrid's gaps of these glasses can miss those of real films by about 2 eV either way. Silica's is 9.9 eV against a measured 8.9 (Afanas'ev and Stesmans, 2000)."], "against_photoemission": "This very pair wasn't compared. In the check's AlLaO₃ on GaAs, the insulator's conduction edge over the channel's valence edge is 0.48 eV above one group's measured value, and the barrier for holes is 0.13 eV below what follows from that group's gap of the insulator. This design may miss by another amount.", "this_stack": {"electron_barrier_ev": 2.117, "hole_barrier_ev": 2.094, "r2scan_gap_at_one_k_point_ev": 1.698}, "mean_of_all_stacks": {"electron_barrier_ev": 2.08, "hole_barrier_ev": 2.129, "percent_with_a_gap": 100.0}, "partly_crystallised": false, "strongest_bragg_peak_of_the_cations": 0.165, "mean_atom_of_the_channel_faces": {"bonds_to_insulator_anions": 2.0, "bonds_to_insulator_cations": 0.0, "bonds_along_the_face": 0.0, "share_with_under_four_bonds": 0.0}, "largest_force_left_ev_angstrom": 0.124, "quench_ps": 13.8, "structure_from_learned_potential": {"lattice_angstrom": [[11.336, 0.0, 0.0], [0.0, 11.336, 0.0], [0.0, 0.0, 33.349]], "sites_fractional": [["Ga", 0.9471, 0.946, 0.4272], ["Ga", 0.3236, 0.3111, 0.4249], ["Ga", 0.9692, 0.4849, 0.4246], ["Ga", 0.2669, 0.7751, 0.4365], ["Ga", 0.4752, 0.9935, 0.4296], ["Ga", 0.7828, 0.2618, 0.4283], ["Ga", 0.535, 0.5328, 0.4201], ["Ga", 0.7337, 0.7443, 0.4153], ["As", 0.1369, 0.383, 0.3897], ["As", 0.3796, 0.1353, 0.3839], ["As", 0.1218, 0.8702, 0.3887], ["As", 0.3765, 0.641, 0.3868], ["As", 0.6411, 0.3755, 0.3838], ["As", 0.8757, 0.115, 0.385], ["As", 0.6106, 0.8851, 0.3823], ["As", 0.8729, 0.6217, 0.3783], ["Ga", 0.0057, 0.2483, 0.3426], ["Ga", 0.2454, 0.0021, 0.3424], ["Ga", 0.005, 0.7506, 0.3403], ["Ga", 0.2543, 0.5075, 0.3424], ["Ga", 0.5077, 0.2533, 0.3402], ["Ga", 0.747, 0.0017, 0.34], ["Ga", 0.497, 0.7531, 0.3397], ["Ga", 0.7508, 0.4984, 0.3375], ["As", 0.125, 0.125, 0.2974], ["As", 0.375, 0.375, 0.2974], ["As", 0.125, 0.625, 0.2974], ["As", 0.375, 0.875, 0.2974], ["As", 0.625, 0.125, 0.2974], ["As", 0.875, 0.375, 0.2974], ["As", 0.625, 0.625, 0.2974], ["As", 0.875, 0.875, 0.2974], ["Ga", 0.0, 0.0, 0.255], ["Ga", 0.25, 0.25, 0.255], ["Ga", 0.0, 0.5, 0.255], ["Ga", 0.25, 0.75, 0.255], ["Ga", 0.5, 0.0, 0.255], ["Ga", 0.75, 0.25, 0.255], ["Ga", 0.5, 0.5, 0.255], ["Ga", 0.75, 0.75, 0.255], ["As", 0.125, 0.375, 0.2125], ["As", 0.375, 0.125, 0.2125], ["As", 0.125, 0.875, 0.2125], ["As", 0.375, 0.625, 0.2125], ["As", 0.625, 0.375, 0.2125], ["As", 0.875, 0.125, 0.2125], ["As", 0.625, 0.875, 0.2125], ["As", 0.875, 0.625, 0.2125], ["Ga", 0.0, 0.25, 0.17], ["Ga", 0.25, 0.0, 0.17], ["Ga", 0.0, 0.75, 0.17], ["Ga", 0.25, 0.5, 0.17], ["Ga", 0.5, 0.25, 0.17], ["Ga", 0.75, 0.0, 0.17], ["Ga", 0.5, 0.75, 0.17], ["Ga", 0.75, 0.5, 0.17], ["As", 0.125, 0.125, 0.1275], ["As", 0.375, 0.375, 0.1275], ["As", 0.125, 0.625, 0.1275], ["As", 0.375, 0.875, 0.1275], ["As", 0.625, 0.125, 0.1275], ["As", 0.875, 0.375, 0.1275], ["As", 0.625, 0.625, 0.1275], ["As", 0.875, 0.875, 0.1275], ["Ga", 0.0064, 0.9972, 0.0847], ["Ga", 0.2625, 0.2365, 0.0845], ["Ga", 0.0022, 0.5004, 0.0873], ["Ga", 0.2537, 0.7458, 0.0831], ["Ga", 0.4994, 0.0011, 0.0844], ["Ga", 0.7491, 0.2499, 0.0841], ["Ga", 0.4999, 0.5013, 0.084], ["Ga", 0.7549, 0.7433, 0.086], ["As", 0.136, 0.3737, 0.0489], ["As", 0.3919, 0.1244, 0.0354], ["As", 0.1368, 0.8781, 0.0401], ["As", 0.3818, 0.6226, 0.0354], ["As", 0.624, 0.3793, 0.0404], ["As", 0.8823, 0.125, 0.0424], ["As", 0.6261, 0.8677, 0.0453], ["As", 0.888, 0.6268, 0.0435], ["Ga", 0.0002, 0.2783, 0.0058], ["Ga", 0.2765, 0.982, 0.9942], ["Ga", 0.9945, 0.7691, 0.9999], ["Ga", 0.2676, 0.4596, 0.0003], ["Ga", 0.5029, 0.277, 0.9896], ["Ga", 0.7693, 0.9722, 0.0064], ["Ga", 0.5037, 0.7754, 0.9945], ["Ga", 0.7701, 0.4931, 0.0034], ["O", 0.6934, 0.6751, 0.5676], ["O", 0.0751, 0.3036, 0.5265], ["La", 0.1404, 0.1916, 0.5896], ["La", 0.7507, 0.0017, 0.5034], ["O", 0.2085, 0.026, 0.9461], ["O", 0.8158, 0.1202, 0.5509], ["O", 0.3347, 0.902, 0.674], ["O", 0.8728, 0.3952, 0.7953], ["La", 0.0888, 0.9262, 0.8932], ["O", 0.9447, 0.582, 0.7556], ["O", 0.7618, 0.5654, 0.9535], ["O", 0.5194, 0.2853, 0.8196], ["La", 0.9768, 0.5046, 0.9387], ["O", 0.2594, 0.3303, 0.8724], ["La", 0.1203, 0.5272, 0.5137], ["O", 0.9844, 0.0124, 0.4769], ["O", 0.2685, 0.8099, 0.8849], ["O", 0.6613, 0.9578, 0.8776], ["Si", 0.2924, 0.7378, 0.5832], ["O", 0.6916, 0.6535, 0.87], ["O", 0.7109, 0.0148, 0.9575], ["O", 0.4101, 0.7952, 0.5632], ["O", 0.9793, 0.5768, 0.4696], ["O", 0.7859, 0.8568, 0.6244], ["O", 0.4322, 0.8867, 0.7548], ["La", 0.0966, 0.1547, 0.7068], ["O", 0.0518, 0.7165, 0.9512], ["La", 0.7585, 0.816, 0.9239], ["O", 0.524, 0.5222, 0.7066], ["O", 0.2278, 0.6207, 0.5638], ["O", 0.5332, 0.2658, 0.7302], ["La", 0.4507, 0.0344, 0.7033], ["O", 0.5123, 0.7778, 0.8343], ["O", 0.5646, 0.7383, 0.9445], ["O", 0.7522, 0.1626, 0.8213], ["O", 0.5763, 0.7708, 0.6896], ["O", 0.5193, 0.3113, 0.6183], ["O", 0.5052, 0.5408, 0.8466], ["La", 0.4148, 0.3485, 0.6813], ["La", 0.6325, 0.8368, 0.7631], ["O", 0.0549, 0.3417, 0.6292], ["La", 0.8912, 0.6976, 0.6006], ["O", 0.381, 0.8676, 0.9728], ["O", 0.1919, 0.0566, 0.5287], ["La", 0.5766, 0.5271, 0.9185], ["O", 0.1455, 0.1061, 0.8492], ["Si", 0.1011, 0.053, 0.8054], ["O", 0.9879, 0.4787, 0.8734], ["La", 0.1241, 0.1742, 0.478], ["O", 0.9184, 0.8036, 0.8791], ["La", 0.0848, 0.8666, 0.5189], ["Si", 0.5887, 0.6552, 0.8351], ["O", 0.3614, 0.8999, 0.456], ["La", 0.2813, 0.5207, 0.8536], ["O", 0.3805, 0.5693, 0.9156], ["La", 0.6512, 0.1399, 0.596], ["O", 0.2975, 0.1862, 0.6949], ["O", 0.774, 0.5481, 0.6401], ["La", 0.7188, 0.2158, 0.7531], ["La", 0.8297, 0.1781, 0.9427], ["O", 0.192, 0.7247, 0.4822], ["O", 0.0107, 0.9582, 0.706], ["La", 0.3271, 0.2097, 0.8187], ["O", 0.3663, 0.6262, 0.7718], ["La", 0.1498, 0.8708, 0.6554], ["Si", 0.9095, 0.4416, 0.7511], ["La", 0.1738, 0.533, 0.7519], ["O", 0.5371, 0.0544, 0.4772], ["La", 0.8587, 0.3172, 0.5291], ["O", 0.3219, 0.6922, 0.6289], ["O", 0.0435, 0.256, 0.9524], ["La", 0.3873, 0.7018, 0.7001], ["La", 0.871, 0.356, 0.6555], ["O", 0.9057, 0.3509, 0.4495], ["La", 0.2903, 0.7995, 0.796], ["O", 0.4639, 0.4025, 0.5488], ["O", 0.7274, 0.2096, 0.4778], ["O", 0.9074, 0.7989, 0.536], ["O", 0.7919, 0.2983, 0.8921], ["O", 0.438, 0.418, 0.4464], ["La", 0.9355, 0.272, 0.8461], ["O", 0.7665, 0.3228, 0.5957], ["O", 0.8741, 0.372, 0.9873], ["La", 0.2603, 0.6967, 0.9456], ["O", 0.2001, 0.0861, 0.772], ["O", 0.1065, 0.0741, 0.6407], ["La", 0.6382, 0.4865, 0.5846], ["O", 0.6022, 0.9706, 0.5559], ["O", 0.6409, 0.6272, 0.7901], ["O", 0.6474, 0.6325, 0.4465], ["O", 0.1848, 0.7466, 0.7336], ["O", 0.0213, 0.3739, 0.7304], ["O", 0.831, 0.8076, 0.7987], ["La", 0.5268, 0.2878, 0.4919], ["La", 0.1718, 0.5203, 0.6289], ["La", 0.9861, 0.8039, 0.7495], ["O", 0.1343, 0.6326, 0.8159], ["O", 0.8273, 0.8438, 0.4486], ["O", 0.0868, 0.9103, 0.8125], ["O", 0.5984, 0.0221, 0.6476], ["La", 0.8321, 0.975, 0.8364], ["O", 0.579, 0.2873, 0.9414], ["La", 0.4027, 0.9802, 0.5257], ["O", 0.0521, 0.6747, 0.6448], ["La", 0.2364, 0.2285, 0.9286], ["Si", 0.4231, 0.3051, 0.5813], ["O", 0.8044, 0.7979, 0.7174], ["La", 0.7113, 0.6155, 0.7007], ["La", 0.8009, 0.6352, 0.5038], ["O", 0.1745, 0.5035, 0.9578], ["O", 0.2959, 0.3285, 0.6014], ["O", 0.4467, 0.1776, 0.559], ["O", 0.1911, 0.8422, 0.5829], ["La", 0.9144, 0.6336, 0.8329], ["O", 0.3165, 0.2377, 0.4749], ["O", 0.948, 0.5376, 0.5503], ["La", 0.5907, 0.8288, 0.6088], ["O", 0.974, 0.1095, 0.794], ["O", 0.9267, 0.069, 0.8923], ["O", 0.4188, 0.0929, 0.8742], ["La", 0.5018, 0.4569, 0.7758], ["O", 0.8447, 0.1813, 0.6916], ["La", 0.608, 0.1932, 0.8707], ["La", 0.4616, 0.9057, 0.8934], ["O", 0.7022, 0.446, 0.5203], ["O", 0.7927, 0.4232, 0.7229], ["O", 0.2705, 0.5016, 0.6892], ["O", 0.2991, 0.403, 0.7921], ["O", 0.8748, 0.8654, 0.9829], ["O", 0.3547, 0.3398, 0.977], ["La", 0.7993, 0.975, 0.681], ["O", 0.6667, 0.0223, 0.7375]]}, "structure_after_r2scan": {"lattice_angstrom": [[11.336, 0.0, 0.0], [0.0, 11.336, 0.0], [0.0, 0.0, 33.349]], "sites_fractional": [["Ga", 0.9344, 0.9505, 0.4257], ["Ga", 0.3145, 0.3056, 0.4248], ["Ga", 0.9577, 0.4831, 0.4247], ["Ga", 0.2518, 0.7796, 0.4364], ["Ga", 0.4669, 0.9937, 0.429], ["Ga", 0.7733, 0.2608, 0.4287], ["Ga", 0.5262, 0.5304, 0.4189], ["Ga", 0.7277, 0.7431, 0.4139], ["As", 0.1315, 0.3854, 0.3894], ["As", 0.3762, 0.1359, 0.3825], ["As", 0.1136, 0.8747, 0.3876], ["As", 0.3684, 0.6422, 0.3869], ["As", 0.6373, 0.3771, 0.3829], ["As", 0.8667, 0.1174, 0.3836], ["As", 0.6041, 0.8848, 0.3815], ["As", 0.8694, 0.6217, 0.3776], ["Ga", 0.0044, 0.2485, 0.3435], ["Ga", 0.2436, 0.0016, 0.3425], ["Ga", 0.0035, 0.75, 0.3402], ["Ga", 0.2523, 0.5066, 0.3426], ["Ga", 0.5069, 0.2528, 0.3402], ["Ga", 0.7432, 0.9988, 0.3397], ["Ga", 0.4932, 0.7502, 0.3398], ["Ga", 0.7493, 0.4973, 0.337], ["As", 0.125, 0.125, 0.2974], ["As", 0.375, 0.375, 0.2974], ["As", 0.125, 0.625, 0.2974], ["As", 0.375, 0.875, 0.2974], ["As", 0.625, 0.125, 0.2974], ["As", 0.875, 0.375, 0.2974], ["As", 0.625, 0.625, 0.2974], ["As", 0.875, 0.875, 0.2974], ["Ga", 0.0, 0.0, 0.255], ["Ga", 0.25, 0.25, 0.255], ["Ga", 0.0, 0.5, 0.255], ["Ga", 0.25, 0.75, 0.255], ["Ga", 0.5, 0.0, 0.255], ["Ga", 0.75, 0.25, 0.255], ["Ga", 0.5, 0.5, 0.255], ["Ga", 0.75, 0.75, 0.255], ["As", 0.125, 0.375, 0.2125], ["As", 0.375, 0.125, 0.2125], ["As", 0.125, 0.875, 0.2125], ["As", 0.375, 0.625, 0.2125], ["As", 0.625, 0.375, 0.2125], ["As", 0.875, 0.125, 0.2125], ["As", 0.625, 0.875, 0.2125], ["As", 0.875, 0.625, 0.2125], ["Ga", 0.0, 0.25, 0.17], ["Ga", 0.25, 0.0, 0.17], ["Ga", 0.0, 0.75, 0.17], ["Ga", 0.25, 0.5, 0.17], ["Ga", 0.5, 0.25, 0.17], ["Ga", 0.75, 0.0, 0.17], ["Ga", 0.5, 0.75, 0.17], ["Ga", 0.75, 0.5, 0.17], ["As", 0.125, 0.125, 0.1275], ["As", 0.375, 0.375, 0.1275], ["As", 0.125, 0.625, 0.1275], ["As", 0.375, 0.875, 0.1275], ["As", 0.625, 0.125, 0.1275], ["As", 0.875, 0.375, 0.1275], ["As", 0.625, 0.625, 0.1275], ["As", 0.875, 0.875, 0.1275], ["Ga", 0.0029, 0.9998, 0.085], ["Ga", 0.2622, 0.2363, 0.0848], ["Ga", 0.0, 0.5029, 0.0869], ["Ga", 0.2529, 0.7448, 0.0832], ["Ga", 0.4985, 0.0016, 0.0838], ["Ga", 0.7489, 0.249, 0.0838], ["Ga", 0.5001, 0.5006, 0.0839], ["Ga", 0.7542, 0.7441, 0.0855], ["As", 0.1324, 0.372, 0.0509], ["As", 0.3878, 0.1249, 0.0351], ["As", 0.1302, 0.8769, 0.0418], ["As", 0.3782, 0.6191, 0.0367], ["As", 0.6213, 0.3761, 0.0399], ["As", 0.8793, 0.1251, 0.042], ["As", 0.6247, 0.868, 0.0448], ["As", 0.8844, 0.6268, 0.0422], ["Ga", 1.0, 0.28, 0.0063], ["Ga", 0.2693, 0.9782, 0.9967], ["Ga", 0.9873, 0.7756, 0.9993], ["Ga", 0.2579, 0.457, 0.0013], ["Ga", 0.4938, 0.2807, 0.9885], ["Ga", 0.7627, 0.9757, 0.0047], ["Ga", 0.4966, 0.7726, 0.9965], ["Ga", 0.7647, 0.4907, 0.0023], ["O", 0.6663, 0.6752, 0.5684], ["O", 0.052, 0.309, 0.5286], ["La", 0.1131, 0.1907, 0.5931], ["La", 0.7326, 0.9969, 0.5058], ["O", 0.2024, 0.0108, 0.9476], ["O", 0.7911, 0.1224, 0.5516], ["O", 0.3035, 0.9045, 0.6759], ["O", 0.8693, 0.4117, 0.8001], ["La", 0.0753, 0.9111, 0.8978], ["O", 0.9137, 0.5839, 0.7521], ["O", 0.749, 0.5668, 0.9534], ["O", 0.5166, 0.2705, 0.8182], ["La", 0.9671, 0.5201, 0.9392], ["O", 0.2251, 0.3159, 0.8722], ["La", 0.0934, 0.5275, 0.5147], ["O", 0.9686, 0.0175, 0.4752], ["O", 0.2553, 0.8057, 0.8863], ["O", 0.6474, 0.9569, 0.874], ["Si", 0.2486, 0.7438, 0.5844], ["O", 0.6656, 0.6485, 0.8705], ["O", 0.7038, 0.0231, 0.9563], ["O", 0.3612, 0.8115, 0.5646], ["O", 0.9519, 0.5752, 0.4695], ["O", 0.7558, 0.8679, 0.6248], ["O", 0.4207, 0.8563, 0.7506], ["La", 0.0544, 0.1538, 0.7095], ["O", 0.0508, 0.7312, 0.9504], ["La", 0.7375, 0.8107, 0.9234], ["O", 0.4913, 0.5152, 0.7098], ["O", 0.1991, 0.6212, 0.564], ["O", 0.4868, 0.2579, 0.7327], ["La", 0.4129, 0.0335, 0.709], ["O", 0.4861, 0.7755, 0.8369], ["O", 0.5432, 0.734, 0.9449], ["O", 0.7563, 0.1588, 0.82], ["O", 0.5427, 0.7329, 0.6685], ["O", 0.4931, 0.3129, 0.6208], ["O", 0.4764, 0.5364, 0.8477], ["La", 0.3762, 0.3436, 0.6826], ["La", 0.613, 0.8457, 0.7752], ["O", 0.0225, 0.3412, 0.6299], ["La", 0.8594, 0.7095, 0.6018], ["O", 0.3765, 0.8684, 0.9759], ["O", 0.1691, 0.0555, 0.5292], ["La", 0.5537, 0.5205, 0.9191], ["O", 0.1548, 0.0793, 0.8542], ["Si", 0.1107, 0.0379, 0.8094], ["O", 0.0063, 0.4836, 0.8754], ["La", 0.1044, 0.1804, 0.4798], ["O", 0.8979, 0.7916, 0.8824], ["La", 0.0557, 0.8683, 0.5181], ["Si", 0.5597, 0.6501, 0.8368], ["O", 0.3526, 0.8993, 0.454], ["La", 0.2344, 0.5109, 0.8567], ["O", 0.3562, 0.5569, 0.9171], ["La", 0.6238, 0.1371, 0.599], ["O", 0.2527, 0.1877, 0.6997], ["O", 0.7508, 0.5446, 0.6421], ["La", 0.6743, 0.2173, 0.7563], ["La", 0.8358, 0.1787, 0.9423], ["O", 0.1689, 0.7315, 0.4802], ["O", 0.9705, 0.9574, 0.7084], ["La", 0.3186, 0.2057, 0.8203], ["O", 0.3312, 0.6184, 0.7712], ["La", 0.1175, 0.8697, 0.6583], ["Si", 0.8794, 0.4431, 0.7526], ["La", 0.1448, 0.5294, 0.7518], ["O", 0.5265, 0.0553, 0.476], ["La", 0.8354, 0.3166, 0.532], ["O", 0.2748, 0.7006, 0.6303], ["O", 0.0456, 0.2393, 0.9552], ["La", 0.3612, 0.6987, 0.6986], ["La", 0.8398, 0.3555, 0.6585], ["O", 0.9034, 0.3433, 0.4476], ["La", 0.2642, 0.7959, 0.7944], ["O", 0.4391, 0.406, 0.5509], ["O", 0.7124, 0.2156, 0.4774], ["O", 0.8676, 0.8137, 0.5332], ["O", 0.7938, 0.298, 0.8914], ["O", 0.4309, 0.4123, 0.4444], ["La", 0.9399, 0.2745, 0.8458], ["O", 0.7392, 0.3225, 0.5971], ["O", 0.8766, 0.3756, 0.986], ["La", 0.2579, 0.6967, 0.9483], ["O", 0.229, 0.0341, 0.7811], ["O", 0.0723, 0.0731, 0.6434], ["La", 0.6144, 0.4876, 0.5877], ["O", 0.575, 0.977, 0.5551], ["O", 0.6088, 0.6291, 0.7908], ["O", 0.6386, 0.6315, 0.4442], ["O", 0.1534, 0.746, 0.7331], ["O", 0.9844, 0.3718, 0.7291], ["O", 0.8156, 0.8032, 0.802], ["La", 0.5144, 0.2934, 0.4946], ["La", 0.1331, 0.5242, 0.6299], ["La", 0.9537, 0.7969, 0.7486], ["O", 0.1026, 0.6337, 0.8143], ["O", 0.8178, 0.8467, 0.4456], ["O", 0.054, 0.9054, 0.8145], ["O", 0.5608, 0.023, 0.6508], ["La", 0.8338, 0.9752, 0.8371], ["O", 0.5651, 0.2993, 0.9397], ["La", 0.3818, 0.9904, 0.5241], ["O", 0.0125, 0.6753, 0.6482], ["La", 0.2367, 0.2089, 0.9279], ["Si", 0.3983, 0.3075, 0.5832], ["O", 0.7512, 0.8001, 0.7225], ["La", 0.6756, 0.6139, 0.7018], ["La", 0.7751, 0.6352, 0.5052], ["O", 0.1551, 0.5149, 0.9642], ["O", 0.2701, 0.3272, 0.6035], ["O", 0.4246, 0.1813, 0.5602], ["O", 0.1346, 0.8351, 0.5846], ["La", 0.8976, 0.6284, 0.8332], ["O", 0.302, 0.2323, 0.474], ["O", 0.9233, 0.5492, 0.5512], ["La", 0.5547, 0.828, 0.6082], ["O", 0.0118, 0.1297, 0.7924], ["O", 0.9248, 0.0692, 0.8916], ["O", 0.4103, 0.1033, 0.8805], ["La", 0.4683, 0.4596, 0.777], ["O", 0.8051, 0.1802, 0.693], ["La", 0.608, 0.188, 0.8716], ["La", 0.4407, 0.9084, 0.8946], ["O", 0.677, 0.4444, 0.5214], ["O", 0.7548, 0.4185, 0.7295], ["O", 0.2377, 0.5018, 0.6888], ["O", 0.2685, 0.3963, 0.7948], ["O", 0.8662, 0.8677, 0.9808], ["O", 0.3437, 0.3391, 0.9769], ["La", 0.7569, 0.9751, 0.684], ["O", 0.6256, 0.0249, 0.7419]]}, "definitions": "The barrier for holes is the channel's valence edge less the insulator's, and that for electrons is the insulator's conduction edge less the channel's. By our own rule, the glass's valence edge passes over one filled level for every 20 anions, which in oxides usually puts it 0.2 to 0.7 eV under the highest, and with nitrogen can put it further. Its conduction edge passes over up to as many empty levels that are spread over fewer than ten atoms.", "run_times": ["r²SCAN and HSE06 on the channel's crystal in our DFT code (8 atoms): 46 s on 16 vCPUs (Intel Xeon).", "melt, quench and vibrations of the glass with PET-MAD, 6 runs (97 atoms): 786 to 857 s each on 4 vCPUs (Intel Xeon).", "r²SCAN relaxation of the glass in our DFT code, 6 runs (97 atoms): 129 to 767 s each on 16 vCPUs (AMD EPYC, Intel Xeon).", "levels of the glass in our DFT code, once with HSE06 and twice with dielectric-dependent PBE0, 6 runs (97 atoms): 252 to 488 s each on 16 vCPUs (AMD EPYC, Intel Xeon).", "melt and quench of the insulator on the channel with PET-MAD, 10 runs (220 atoms): 1,036 to 1,481 s each on 16 vCPUs (AMD EPYC).", "r²SCAN relaxation of the stack in our DFT code, 10 runs (220 atoms): 282 to 571 s each on 16 vCPUs (AMD EPYC, Intel Xeon)."]}